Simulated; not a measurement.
{"formula": "BaTm2ZnO5", "space_group": "Pnma", "property": "infrared spectrum", "method": {"name": "r²SCAN, from the harmonic vibrations at Γ and the Born charges", "program": "our DFT code", "known_error": "In our tests of r²SCAN on 200 measured infrared and Raman lines of 41 crystals, half of the frequencies were within 1.6% and nine in ten within 7%, soft ones worst, but no intensity was compared with a measurement; none of those tests used our PAW files with 4f in the core."}, "notes": ["By symmetry, the optical modes are 16Ag + 11B1g + 16B2g + 11B3g, seen in Raman spectra alone; 15B1u + 10B2u + 15B3u, seen in infrared spectra alone; and 11Au, seen in neither.", "Only a few kinds of bond are examined in naming a mode's motion, so it may also stretch others.", "The lines are at their harmonic, transverse frequencies. Stability away from Γ wasn't calculated. Intensities are areas, averaged over directions and for a mole of the formula as it's written. A relative one has the largest as 100, and is null where symmetry forbids the line. Brackets give the direction of the field that is absorbed. Only the main shares of the kinetic energy are given.", "The remaining notes are on the crystal's structure and ground state.", "Tm is calculated as trivalent, with its 4f electrons held in the core, so their moment and levels are left out. Its PAW file is pslibrary's, regenerated with an added f projector that was set by agreement with VASP.", "Tm's empty 4f level may really lie below the conduction band, and narrow the gap.", "The gap in r²SCAN is usually too narrow, unless a real 4f level lies inside it."], "caution": "Some of these results are doubtful; see the notes after them.", "values": {"infrared_active_lines": 40, "strongest_line_cm-1": 282, "its_intensity_km_per_mol": 1145, "total_intensity_km_per_mol": 6447, "highest_polar_longitudinal_frequency_cm-1": 616, "lines": [{"frequency_cm-1": 55, "symmetry": "B3g", "relative_intensity": null, "raman_active": true, "kinetic_energy": "Tm 54%, Ba 21%, O 16%"}, {"frequency_cm-1": 63, "symmetry": "Au", "relative_intensity": null, "raman_active": false, "kinetic_energy": "Tm 65%"}, {"frequency_cm-1": 64, "symmetry": "Ag", "relative_intensity": null, "raman_active": true, "kinetic_energy": "Ba 48%, Tm 41%"}, {"frequency_cm-1": 75, "symmetry": "B3u (∥ a)", "relative_intensity": 0, "raman_active": false, "kinetic_energy": "Ba 68%, Tm 28%"}, {"frequency_cm-1": 80, "symmetry": "B2g", "relative_intensity": null, "raman_active": true, "kinetic_energy": "Ba 85%"}, {"frequency_cm-1": 89, "symmetry": "Au", "relative_intensity": null, "raman_active": false, "kinetic_energy": "Ba 69%, Tm 26%"}, {"frequency_cm-1": 92, "symmetry": "B3u (∥ a)", "relative_intensity": 1, "raman_active": false, "kinetic_energy": "Ba 63%, Tm 33%"}, {"frequency_cm-1": 95, "symmetry": "Ag", "relative_intensity": null, "raman_active": true, "kinetic_energy": "Ba 79%, Zn 19%"}, {"frequency_cm-1": 96, "symmetry": "B1g", "relative_intensity": null, "raman_active": true, "kinetic_energy": "Tm 66%, Zn 26%"}, {"frequency_cm-1": 99, "symmetry": "B1u (∥ c)", "relative_intensity": 0, "raman_active": false, "kinetic_energy": "Ba 76%, Tm 23%"}, {"frequency_cm-1": 102, "symmetry": "B1u (∥ c)", "relative_intensity": 7, "raman_active": false, "kinetic_energy": "Ba 73%"}, {"frequency_cm-1": 104, "symmetry": "B1g", "relative_intensity": null, "raman_active": true, "kinetic_energy": "Ba 85%"}, {"frequency_cm-1": 107, "symmetry": "B2u (∥ b)", "relative_intensity": 6, "raman_active": false, "kinetic_energy": "Ba 65%, Tm 21%"}, {"frequency_cm-1": 108, "symmetry": "Ag", "relative_intensity": null, "raman_active": true, "kinetic_energy": "Tm 48%, Ba 43%"}, {"frequency_cm-1": 111, "symmetry": "B2g", "relative_intensity": null, "raman_active": true, "kinetic_energy": "Ba 72%, Tm 23%"}, {"frequency_cm-1": 114, "symmetry": "B3u (∥ a)", "relative_intensity": 0, "raman_active": false, "kinetic_energy": "Tm 68%"}, {"frequency_cm-1": 114, "symmetry": "Ag", "relative_intensity": null, "raman_active": true, "kinetic_energy": "Tm 88%"}, {"frequency_cm-1": 121, "symmetry": "B3g", "relative_intensity": null, "raman_active": true, "kinetic_energy": "Ba 70%, Tm 23%"}, {"frequency_cm-1": 122, "symmetry": "B1g", "relative_intensity": null, "raman_active": true, "kinetic_energy": "O 41%, Tm 36%, Zn 19%"}, {"frequency_cm-1": 123, "symmetry": "B2g", "relative_intensity": null, "raman_active": true, "kinetic_energy": "Tm 72%"}, {"frequency_cm-1": 124, "symmetry": "B2u (∥ b)", "relative_intensity": 0, "raman_active": false, "kinetic_energy": "Tm 72%, O 17%"}, {"frequency_cm-1": 125, "symmetry": "Au", "relative_intensity": null, "raman_active": false, "kinetic_energy": "Tm 31%, O 31%, Zn 30%"}, {"frequency_cm-1": 132, "symmetry": "B2g", "relative_intensity": null, "raman_active": true, "kinetic_energy": "Tm 87%"}, {"frequency_cm-1": 134, "symmetry": "B2g", "relative_intensity": null, "raman_active": true, "kinetic_energy": "Tm 76%, Ba 15%"}, {"frequency_cm-1": 136, "symmetry": "B1u (∥ c)", "relative_intensity": 0, "raman_active": false, "kinetic_energy": "Tm 89%"}, {"frequency_cm-1": 138, "symmetry": "Ag", "relative_intensity": null, "raman_active": true, "kinetic_energy": "Tm 88%"}, {"frequency_cm-1": 140, "symmetry": "B1u (∥ c)", "relative_intensity": 0, "raman_active": false, "kinetic_energy": "Tm 81%"}, {"frequency_cm-1": 148, "symmetry": "B2u (∥ b)", "relative_intensity": 1, "raman_active": false, "kinetic_energy": "O 76%, Tm 22%"}, {"frequency_cm-1": 149, "symmetry": "B3g", "relative_intensity": null, "raman_active": true, "kinetic_energy": "O 80%", "motion": "turns ZnO₅ groups"}, {"frequency_cm-1": 150, "symmetry": "B1u (∥ c)", "relative_intensity": 4, "raman_active": false, "kinetic_energy": "Tm 81%"}, {"frequency_cm-1": 154, "symmetry": "Au", "relative_intensity": null, "raman_active": false, "kinetic_energy": "O 60%, Tm 36%"}, {"frequency_cm-1": 156, "symmetry": "B3u (∥ a)", "relative_intensity": 6, "raman_active": false, "kinetic_energy": "Tm 47%, Ba 29%, Zn 16%"}, {"frequency_cm-1": 156, "symmetry": "B3g", "relative_intensity": null, "raman_active": true, "kinetic_energy": "Tm 73%"}, {"frequency_cm-1": 160, "symmetry": "B2g", "relative_intensity": null, "raman_active": true, "kinetic_energy": "Zn 48%, Tm 43%"}, {"frequency_cm-1": 167, "symmetry": "B1g", "relative_intensity": null, "raman_active": true, "kinetic_energy": "O 54%, Tm 41%"}, {"frequency_cm-1": 172, "symmetry": "B3u (∥ a)", "relative_intensity": 0, "raman_active": false, "kinetic_energy": "Tm 72%, Zn 25%"}, {"frequency_cm-1": 173, "symmetry": "Ag", "relative_intensity": null, "raman_active": true, "kinetic_energy": "Tm 80%, Zn 18%"}, {"frequency_cm-1": 176, "symmetry": "B1u (∥ c)", "relative_intensity": 2, "raman_active": false, "kinetic_energy": "Zn 81%", "motion": "shifts ZnO₅ groups"}, {"frequency_cm-1": 184, "symmetry": "B3g", "relative_intensity": null, "raman_active": true, "kinetic_energy": "Zn 64%, Tm 19%"}, {"frequency_cm-1": 184, "symmetry": "B2u (∥ b)", "relative_intensity": 5, "raman_active": false, "kinetic_energy": "Zn 70%, Tm 18%"}, {"frequency_cm-1": 190, "symmetry": "B2g", "relative_intensity": null, "raman_active": true, "kinetic_energy": "Tm 51%, Zn 38%"}, {"frequency_cm-1": 190, "symmetry": "B3u (∥ a)", "relative_intensity": 10, "raman_active": false, "kinetic_energy": "Tm 45%, Zn 38%"}, {"frequency_cm-1": 194, "symmetry": "Ag", "relative_intensity": null, "raman_active": true, "kinetic_energy": "Zn 60%, Ba 19%, Tm 15%"}, {"frequency_cm-1": 200, "symmetry": "B3g", "relative_intensity": null, "raman_active": true, "kinetic_energy": "O 91%"}, {"frequency_cm-1": 212, "symmetry": "B1g", "relative_intensity": null, "raman_active": true, "kinetic_energy": "O 41%, Zn 28%, Tm 24%"}, {"frequency_cm-1": 212, "symmetry": "Au", "relative_intensity": null, "raman_active": false, "kinetic_energy": "Zn 37%, O 34%, Tm 25%"}, {"frequency_cm-1": 225, "symmetry": "Au", "relative_intensity": null, "raman_active": false, "kinetic_energy": "O 90%", "motion": "stretches Tm–O"}, {"frequency_cm-1": 226, "symmetry": "B2u (∥ b)", "relative_intensity": 58, "raman_active": false, "kinetic_energy": "O 88%"}, {"frequency_cm-1": 241, "symmetry": "B2g", "relative_intensity": null, "raman_active": true, "kinetic_energy": "Zn 72%, Tm 19%"}, {"frequency_cm-1": 242, "symmetry": "B3u (∥ a)", "relative_intensity": 1, "raman_active": false, "kinetic_energy": "Zn 58%, Tm 26%, O 15%"}, {"frequency_cm-1": 250, "symmetry": "Ag", "relative_intensity": null, "raman_active": true, "kinetic_energy": "Zn 59%, Tm 31%"}, {"frequency_cm-1": 255, "symmetry": "B1u (∥ c)", "relative_intensity": 6, "raman_active": false, "kinetic_energy": "Zn 53%, Tm 36%"}, {"frequency_cm-1": 267, "symmetry": "B1g", "relative_intensity": null, "raman_active": true, "kinetic_energy": "O 71%"}, {"frequency_cm-1": 272, "symmetry": "B2g", "relative_intensity": null, "raman_active": true, "kinetic_energy": "O 92%", "motion": "turns ZnO₅ groups"}, {"frequency_cm-1": 277, "symmetry": "Au", "relative_intensity": null, "raman_active": false, "kinetic_energy": "O 84%", "motion": "bends ZnO₅ groups"}, {"frequency_cm-1": 278, "symmetry": "B2u (∥ b)", "relative_intensity": 36, "raman_active": false, "kinetic_energy": "O 96%", "motion": "bends ZnO₅ groups"}, {"frequency_cm-1": 280, "symmetry": "Ag", "relative_intensity": null, "raman_active": true, "kinetic_energy": "O 89%", "motion": "bends ZnO₅ groups"}, {"frequency_cm-1": 280, "symmetry": "B1u (∥ c)", "relative_intensity": 52, "raman_active": false, "kinetic_energy": "O 90%", "motion": "bends ZnO₅ groups"}, {"frequency_cm-1": 281, "symmetry": "B2u (∥ b)", "relative_intensity": 25, "raman_active": false, "kinetic_energy": "O 93%", "motion": "stretches Tm–O"}, {"frequency_cm-1": 282, "symmetry": "B3u (∥ a)", "relative_intensity": 100, "raman_active": false, "kinetic_energy": "O 80%", "motion": "stretches Tm–O"}, {"frequency_cm-1": 283, "symmetry": "B3g", "relative_intensity": null, "raman_active": true, "kinetic_energy": "O 93%", "motion": "stretches Tm–O"}, {"frequency_cm-1": 293, "symmetry": "Ag", "relative_intensity": null, "raman_active": true, "kinetic_energy": "O 94%", "motion": "stretches Tm–O"}, {"frequency_cm-1": 295, "symmetry": "B1u (∥ c)", "relative_intensity": 86, "raman_active": false, "kinetic_energy": "O 80%, Zn 16%", "motion": "bends ZnO₅ groups"}, {"frequency_cm-1": 296, "symmetry": "B1g", "relative_intensity": null, "raman_active": true, "kinetic_energy": "O 92%", "motion": "stretches Tm–O"}, {"frequency_cm-1": 305, "symmetry": "Au", "relative_intensity": null, "raman_active": false, "kinetic_energy": "O 93%", "motion": "stretches Tm–O"}, {"frequency_cm-1": 308, "symmetry": "B3g", "relative_intensity": null, "raman_active": true, "kinetic_energy": "O 89%", "motion": "stretches Tm–O"}, {"frequency_cm-1": 316, "symmetry": "B1g", "relative_intensity": null, "raman_active": true, "kinetic_energy": "O 94%", "motion": "bends ZnO₅ groups"}, {"frequency_cm-1": 324, "symmetry": "B3u (∥ a)", "relative_intensity": 53, "raman_active": false, "kinetic_energy": "O 86%", "motion": "turns ZnO₅ groups"}, {"frequency_cm-1": 349, "symmetry": "B3u (∥ a)", "relative_intensity": 11, "raman_active": false, "kinetic_energy": "O 84%", "motion": "bends ZnO₅ groups"}, {"frequency_cm-1": 352, "symmetry": "B2u (∥ b)", "relative_intensity": 52, "raman_active": false, "kinetic_energy": "O 94%", "motion": "stretches Zn–O antisymmetrically"}, {"frequency_cm-1": 356, "symmetry": "Au", "relative_intensity": null, "raman_active": false, "kinetic_energy": "O 100%", "motion": "stretches Tm–O"}, {"frequency_cm-1": 363, "symmetry": "Ag", "relative_intensity": null, "raman_active": true, "kinetic_energy": "O 97%", "motion": "stretches Tm–O"}, {"frequency_cm-1": 363, "symmetry": "B1g", "relative_intensity": null, "raman_active": true, "kinetic_energy": "O 100%", "motion": "stretches Zn–O antisymmetrically"}, {"frequency_cm-1": 363, "symmetry": "B1u (∥ c)", "relative_intensity": 0, "raman_active": false, "kinetic_energy": "O 98%", "motion": "bends ZnO₅ groups"}, {"frequency_cm-1": 366, "symmetry": "B3g", "relative_intensity": null, "raman_active": true, "kinetic_energy": "O 99%", "motion": "stretches Tm–O"}, {"frequency_cm-1": 369, "symmetry": "B2g", "relative_intensity": null, "raman_active": true, "kinetic_energy": "O 99%", "motion": "bends ZnO₅ groups"}, {"frequency_cm-1": 388, "symmetry": "B2u (∥ b)", "relative_intensity": 2, "raman_active": false, "kinetic_energy": "O 100%", "motion": "bends ZnO₅ groups"}, {"frequency_cm-1": 389, "symmetry": "Au", "relative_intensity": null, "raman_active": false, "kinetic_energy": "O 99%", "motion": "bends ZnO₅ groups"}, {"frequency_cm-1": 396, "symmetry": "B3g", "relative_intensity": null, "raman_active": true, "kinetic_energy": "O 100%", "motion": "bends ZnO₅ groups"}, {"frequency_cm-1": 397, "symmetry": "B1g", "relative_intensity": null, "raman_active": true, "kinetic_energy": "O 99%", "motion": "bends ZnO₅ groups"}, {"frequency_cm-1": 405, "symmetry": "B3u (∥ a)", "relative_intensity": 2, "raman_active": false, "kinetic_energy": "O 98%", "motion": "bends ZnO₅ groups"}, {"frequency_cm-1": 411, "symmetry": "B1u (∥ c)", "relative_intensity": 1, "raman_active": false, "kinetic_energy": "O 98%", "motion": "stretches Tm–O"}, {"frequency_cm-1": 425, "symmetry": "Ag", "relative_intensity": null, "raman_active": true, "kinetic_energy": "O 99%", "motion": "bends ZnO₅ groups"}, {"frequency_cm-1": 436, "symmetry": "B2g", "relative_intensity": null, "raman_active": true, "kinetic_energy": "O 94%", "motion": "bends ZnO₅ groups"}, {"frequency_cm-1": 439, "symmetry": "Au", "relative_intensity": null, "raman_active": false, "kinetic_energy": "O 98%", "motion": "stretches Zn–O antisymmetrically"}, {"frequency_cm-1": 444, "symmetry": "B2u (∥ b)", "relative_intensity": 10, "raman_active": false, "kinetic_energy": "O 99%", "motion": "stretches Tm–O"}, {"frequency_cm-1": 461, "symmetry": "Ag", "relative_intensity": null, "raman_active": true, "kinetic_energy": "O 96%", "motion": "stretches Zn–O antisymmetrically"}, {"frequency_cm-1": 465, "symmetry": "B2g", "relative_intensity": null, "raman_active": true, "kinetic_energy": "O 97%", "motion": "bends ZnO₅ groups"}, {"frequency_cm-1": 466, "symmetry": "B1u (∥ c)", "relative_intensity": 13, "raman_active": false, "kinetic_energy": "O 98%", "motion": "stretches Zn–O antisymmetrically"}, {"frequency_cm-1": 476, "symmetry": "B1g", "relative_intensity": null, "raman_active": true, "kinetic_energy": "O 98%", "motion": "stretches Zn–O antisymmetrically"}, {"frequency_cm-1": 478, "symmetry": "Ag", "relative_intensity": null, "raman_active": true, "kinetic_energy": "O 98%", "motion": "bends ZnO₅ groups"}, {"frequency_cm-1": 490, "symmetry": "B3g", "relative_intensity": null, "raman_active": true, "kinetic_energy": "O 98%", "motion": "stretches Zn–O antisymmetrically"}, {"frequency_cm-1": 500, "symmetry": "B3u (∥ a)", "relative_intensity": 2, "raman_active": false, "kinetic_energy": "O 99%", "motion": "stretches Tm–O"}, {"frequency_cm-1": 513, "symmetry": "B1u (∥ c)", "relative_intensity": 0, "raman_active": false, "kinetic_energy": "O 96%", "motion": "bends ZnO₅ groups"}, {"frequency_cm-1": 514, "symmetry": "B2g", "relative_intensity": null, "raman_active": true, "kinetic_energy": "O 95%", "motion": "stretches Zn–O antisymmetrically"}, {"frequency_cm-1": 533, "symmetry": "Ag", "relative_intensity": null, "raman_active": true, "kinetic_energy": "O 97%", "motion": "stretches Zn–O antisymmetrically"}, {"frequency_cm-1": 543, "symmetry": "B2g", "relative_intensity": null, "raman_active": true, "kinetic_energy": "O 94%", "motion": "stretches Tm–O"}, {"frequency_cm-1": 556, "symmetry": "B3u (∥ a)", "relative_intensity": 0, "raman_active": false, "kinetic_energy": "O 96%", "motion": "stretches Zn–O"}, {"frequency_cm-1": 566, "symmetry": "B3u (∥ a)", "relative_intensity": 1, "raman_active": false, "kinetic_energy": "O 99%", "motion": "bends ZnO₅ groups"}, {"frequency_cm-1": 584, "symmetry": "B2g", "relative_intensity": null, "raman_active": true, "kinetic_energy": "O 99%", "motion": "stretches Tm–O"}, {"frequency_cm-1": 594, "symmetry": "B1u (∥ c)", "relative_intensity": 0, "raman_active": false, "kinetic_energy": "O 97%", "motion": "stretches Zn–O symmetrically"}, {"frequency_cm-1": 599, "symmetry": "B1u (∥ c)", "relative_intensity": 4, "raman_active": false, "kinetic_energy": "O 97%", "motion": "stretches Zn–O antisymmetrically"}, {"frequency_cm-1": 600, "symmetry": "B2g", "relative_intensity": null, "raman_active": true, "kinetic_energy": "O 97%", "motion": "stretches Zn–O"}, {"frequency_cm-1": 614, "symmetry": "B3u (∥ a)", "relative_intensity": 0, "raman_active": false, "kinetic_energy": "O 99%", "motion": "stretches Zn–O"}, {"frequency_cm-1": 618, "symmetry": "Ag", "relative_intensity": null, "raman_active": true, "kinetic_energy": "O 99%", "motion": "stretches Zn–O symmetrically"}]}, "structure": {"cell": {"a": 12.168, "b": 5.64, "c": 6.968}, "sites": [["Ba", "4c", 0.1008, 0.25, 0.0781], ["Tm", "4c", 0.2079, 0.25, 0.6213], ["Tm", "4c", 0.4256, 0.25, 0.9012], ["Zn", "4c", 0.349, 0.25, 0.3092], ["O", "4c", 0.3979, 0.25, 0.5787], ["O", "8d", 0.0659, 0.5006, 0.6639], ["O", "8d", 0.2246, 0.5004, 0.3617]], "relaxed_in": "r²SCAN", "starting_structure": "a measured one from the Crystallography Open Database"}, "ground_state": {"method": "r²SCAN", "program": "our DFT code", "energy_above_hull_meV_per_atom": 3, "magnetic_order_without_4f_moments": "none"}, "notes_on_the_results": {"notes": ["The second strongest line, at 295 cm⁻¹, is 86% as strong as the strongest, so a small error could make them change places.", "The Born charges, as means over directions and each element's atoms, are 2.78 for Ba, 3.71 for Tm, 2.07 for Zn and −2.45 for O. A line's dipole needn't follow from the mean Born charges, since their principal values run from −2.97 to −1.95 for O."]}, "run_times": {"this_property": ["Our DFT code, r²SCAN DFPT Γ-point phonons, permittivity and Born charges with their ground state (36 atoms, 24 k-points, 96-point k-mesh for the field's response in a reduced basis): 28 min on 16 vCPUs (Intel Xeon)."]}}